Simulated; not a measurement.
{"reaction": "Ru(iPr-amd)3 + H2O → Ru(OH)(iPr-amd)2 + HiPr-amd", "what": "Exchange of iPr-amd in tris(N,N'-diisopropylacetamidinato)ruthenium with H2O, in the gas", "ligands": {"iPr-amd": "N,N'-diisopropylacetamidinato", "OH": "hydroxo"}, "about": "Each species is calculated as one uncharged molecule in vacuum, in its lowest form found, whatever its form in a real solid, liquid or vapour. Molecules are chosen to fill series, and some have never been made.", "series": ["Exchange of iPr-amd in M(iPr-amd)3 with H2O, in the gas", "Exchange of X in RuX3 with H2O, in the gas"], "method": {"program": "The DFT code, in Gaussian basis sets, with all electrons and scalar relativity (X2C).", "structures": "Shapes, conformers and spins were searched with the learned potential OrbMol-v2. The lowest few of each spin were then relaxed in PBE0-D3(BJ), which also gave the harmonic vibrations. That used x2c-TZVPPall on C and H, and the energies' basis on other atoms.", "energies": "Single points on those structures, each with a search for lower electronic states, in x2c-TZVPPall (quadruple zeta from K on) with added diffuse functions, and with no counterpoise correction. Open shells are unrestricted, and so is a singlet where that lowers it. Each species has the spin that is lowest in ωB97M-V, which is the main method. ωB97M(2) is a double hybrid. Its second-order term can fail badly for a partly filled d shell, above all in the first row.", "thermal_terms": "An ideal gas at 1 bar, of rigid rotors with PBE0-D3(BJ)'s unscaled harmonic vibrations. The entropy of modes under about 100 cm⁻¹ is damped by Grimme's formula. Only one conformer counts, so entropies and free energies of floppy molecules are rough. All the methods share these terms, and the spin–orbit shift.", "charges_and_bond_orders": "Intrinsic charges and spin populations come from the DFT code's own form of intrinsic atomic orbitals, and bond orders are Wiberg–Mayer indices in similar orbitals.", "spin_orbit_coupling": "Its shift is that of self-consistent two-component PBE0, in a triple-zeta basis with spin–orbit core potentials on heavy atoms. A light degenerate radical has its first-order lowering instead, and a free F, Cl or Br atom has its hydride's shift plus that lowering (an atom's from the DFT code's built-in PBE atom)."}, "check_against_measurements": "This reaction counts as unchecked, as the check had too few cases like it. On 30 measured exchange enthalpies (nearly all the mean, per ligand, of replacing all of a centre's halides, methyls or hydrides with HF or water), ωB97M-V is off by a mean of 5 kJ/mol (11%), and passes the marks that were set beforehand.", "check_of_the_search": "Of 139 random reactions that were searched again, with 2.5 times the effort and other random starts, 0 of 263 species and 2 of 32 saddles came out over 4 kJ/mol lower. The largest fall in a barrier was 41 kJ/mol (13%). The reaction enthalpies moved by a mean of 0.1 kJ/mol (0.04%). That leaves out 1 whose repeat hadn't ended.", "products_less_reactants": {"enthalpy_at_298_K_kJ_per_mol": {"ωB97M-V": 105.2, "PBE0-D3(BJ)": 93.0, "r²SCAN-D4": 82.8, "ωB97M(2)": 108.6}, "agreement": "The 4 values agree on its sign. They span 26 kJ/mol, or 25% of ωB97M-V's.", "its_parts_kJ_per_mol": {"ωB97M-V electronic energy": 104.2, "spin–orbit shift": 0.3, "PBE0-D3(BJ) zero-point energy": 2.9, "heating to 298 K": -2.2}, "PBE0-D3(BJ)_entropy_at_298_K_J_per_mol_K": 96, "ωB97M-V_Gibbs_energy_at_1_bar_kJ_per_mol": {"298 K": 77, "500 K": 59, "700 K": 42}, "D3(BJ)_dispersion's_part_of_PBE0's_value_kJ_per_mol": 64.3}, "barrier": {"path": "One step, in the reactant's spin, in which one molecule of the co-reactant binds to the centre, and passes a hydrogen to the leaving ligand's donor atom. No other mechanism was searched, and one may be faster. Any complex of the two reactants isn't calculated here. Where a Lewis acid meets a base such as NH3 or H2O, the barrier from their complex can be higher by 100 kJ/mol or more.", "search": "It's the lowest found in 48 tries with the learned potential OrbMol-v2, refined in PBE0-D3(BJ). Only the potential's own saddle, which lies close by, was followed downhill to both sides.", "check_against_measurements": "This kind of step is unchecked, as the check had no such case. A check on 9 measured activation energies (of β-hydride elimination from alkyls of B, Al and Ga, and of the decay of SiH4, Si2H6 and GeH4) missed its marks, as only 5 gave a saddle in PBE0. With ωB97M-V added for such saddles, 9 of the same cases give one, and ωB97M-V is off by a mean of 10 kJ/mol (6.3%), and most on Si2H6, whose saddle lies under its products. Its changes between like molecules are 83% off, and too few are clear for a verdict.", "notes": ["In enthalpy the saddle lies below the separate products, so parting those takes more than this barrier."], "from_the_separate_reactants_to_the_saddle_without_tunnelling": {"enthalpy_at_298_K_kJ_per_mol": {"ωB97M-V": 58.3, "PBE0-D3(BJ)": 59.9, "r²SCAN-D4": 50.0, "ωB97M(2)": 64.4}, "agreement": "The 4 values agree on its sign. They span 14 kJ/mol, or 25% of ωB97M-V's.", "its_parts_kJ_per_mol": {"ωB97M-V electronic energy": 53.6, "spin–orbit shift": 0.1, "PBE0-D3(BJ) zero-point energy": 12.0, "heating to 298 K": -7.4}, "PBE0-D3(BJ)_entropy_at_298_K_J_per_mol_K": -174, "ωB97M-V_Gibbs_energy_at_1_bar_kJ_per_mol": {"298 K": 110, "500 K": 144, "700 K": 176}, "D3(BJ)_dispersion's_part_of_PBE0's_value_kJ_per_mol": -11.4}, "saddle_in_PBE0-D3(BJ)": {"imaginary_wavenumber_cm⁻¹": 146, "breaking": [{"bond": "O–H", "length_Å": 1.008, "order": 0.65}, {"bond": "Ru–N", "length_Å": 2.721, "order": 0.1}], "forming": [{"bond": "N–H", "length_Å": 1.632, "order": 0.2}, {"bond": "Ru–O", "length_Å": 2.517, "order": 0.16}], "moving_hydrogen's_intrinsic_charge_e": 0.34, "centre's_intrinsic_charge_e": 1.04, "atoms_Å": "Ru 0.000 0.000 0.000; C -4.129 0.455 2.901; C -2.696 -0.049 3.034; C -1.869 0.938 3.849; N -2.079 -0.245 1.737; C -2.208 -1.366 1.065; C -3.148 -2.464 1.497; N -1.453 -1.505 -0.022; C -1.581 -2.696 -0.845; C -1.680 -2.407 -2.336; C -0.447 -3.677 -0.574; H -4.578 0.637 3.880; H -4.753 -0.260 2.364; H -4.137 1.392 2.338; H -2.709 -0.988 3.605; H -0.820 0.637 3.873; H -1.927 1.940 3.418; H -2.239 0.995 4.874; H -2.647 -3.432 1.529; H -3.982 -2.548 0.797; H -3.566 -2.268 2.479; H -2.514 -3.198 -0.580; H -2.445 -1.661 -2.549; H -1.942 -3.326 -2.866; H -0.731 -2.052 -2.729; H -0.458 -4.018 0.463; H 0.512 -3.190 -0.756; H -0.519 -4.553 -1.222; C 1.798 2.968 -1.202; C 2.219 2.539 0.189; C 1.880 3.641 1.192; N 1.601 1.278 0.530; C 2.004 0.506 1.525; C 3.197 0.770 2.394; N 1.213 -0.545 1.647; C 1.516 -1.619 2.566; C 2.424 -2.663 1.921; C 0.256 -2.276 3.096; H 0.716 3.080 -1.237; H 2.083 2.227 -1.948; H 2.260 3.921 -1.464; H 3.314 2.421 0.185; H 2.109 3.340 2.215; H 2.446 4.550 0.972; H 0.819 3.893 1.133; H 2.887 1.006 3.414; H 3.842 -0.107 2.444; H 3.784 1.605 2.019; H 2.051 -1.200 3.429; H 2.694 -3.444 2.637; H 1.913 -3.135 1.080; H 3.345 -2.212 1.546; H 0.513 -3.074 3.796; H -0.315 -2.708 2.276; H -0.379 -1.556 3.607; C -1.584 2.782 -2.666; C -1.810 1.289 -2.465; C -3.063 1.064 -1.633; N -0.669 0.654 -1.842; C 0.329 0.093 -2.479; C 0.576 0.159 -3.951; N 1.062 -0.571 -1.581; C 2.361 -1.191 -1.726; C 3.508 -0.201 -1.894; C 2.401 -2.258 -2.818; H -0.691 2.978 -3.263; H -2.441 3.232 -3.171; H -1.463 3.266 -1.695; H -1.971 0.826 -3.447; H -2.973 1.577 -0.676; H -3.221 0.006 -1.431; H -3.935 1.459 -2.158; H 0.281 -0.774 -4.438; H 1.631 0.326 -4.163; H 0.005 0.971 -4.396; H 2.521 -1.703 -0.774; H 3.517 0.516 -1.076; H 4.463 -0.733 -1.901; H 3.430 0.349 -2.834; H 3.323 -2.836 -2.731; H 2.383 -1.820 -3.816; H 1.560 -2.945 -2.730; O -1.162 2.055 0.871; H -1.633 1.244 1.239; H -0.508 2.287 1.532"}}, "rates": {"method": "Transition-state theory for this one path, with no tunnelling or recrossing, for a free precursor molecule in 100 Pa of the co-reactant. It's capped where the step or its reverse would outrun the collisions of hard spheres 5 Å across. Where the two bind by over about 90 kJ/mol, most of the precursor can be held as their complex, and reacts more slowly than this. It's the forward rate alone, in the high-pressure limit, so a small molecule at a reactor's pressure can be far slower, and a surface far faster. The rates aren't checked against measurements, and an error of 10 kJ/mol changes one 8-fold at 300 °C. The methods share their entropies, whose error can be tenfold too, and isn't in the spread.", "200 °C": {"log10_of_the_rate_per_s": {"ωB97M-V": -5.4, "PBE0-D3(BJ)": -5.6, "r²SCAN-D4": -4.5, "ωB97M(2)": -6.1}, "spread_across_methods_in_powers_of_ten": 1.6, "in_ωB97M-V": {"set_by": "the saddle", "ΔH_kJ_per_mol": 58, "log10_of_the_prefactor_of_exp(−ΔH/RT)_per_s": 1.0}}, "300 °C": {"log10_of_the_rate_per_s": {"ωB97M-V": -4.1, "PBE0-D3(BJ)": -4.3, "r²SCAN-D4": -3.4, "ωB97M(2)": -4.7}, "spread_across_methods_in_powers_of_ten": 1.3, "in_ωB97M-V": {"set_by": "the saddle", "ΔH_kJ_per_mol": 58, "log10_of_the_prefactor_of_exp(−ΔH/RT)_per_s": 1.2}}, "400 °C": {"log10_of_the_rate_per_s": {"ωB97M-V": -3.2, "PBE0-D3(BJ)": -3.3, "r²SCAN-D4": -2.6, "ωB97M(2)": -3.7}, "spread_across_methods_in_powers_of_ten": 1.1, "in_ωB97M-V": {"set_by": "the saddle", "ΔH_kJ_per_mol": 58, "log10_of_the_prefactor_of_exp(−ΔH/RT)_per_s": 1.3}}}, "species": [{"species": "Ru(iPr-amd)3", "name": "tris(N,N'-diisopropylacetamidinato)ruthenium", "formula": "C24H51N6Ru", "spin": "doublet", "⟨S²⟩_in_ωB97M-V": 0.753, "spins_tried": ["doublet", "quartet", "sextet"], "starts_relaxed": {"by the learned potential": 74, "by DFT, until clearly higher": 5}, "in_PBE0-D3(BJ)": {"bonds_to_the_centre": [{"ligand": "iPr-amd", "count": 3, "binds": "by 2 of its 2 possible donor atoms", "distances_Å": {"Ru–N": [2.082, 2.095]}, "sum_of_those_bonds'_orders": 0.96, "ligand's_intrinsic_charge_e": -0.34}], "angles_degrees": {"N–Ru–N": [62, 88, 105, 106, 164]}, "centre's_charge_e": {"intrinsic": 1.01, "Bader": 1.4}, "centre's_intrinsic_spin_population": 0.88, "dipole_moment_D": 0.05, "highest_filled_level_eV": -4.8, "orbital_gap_eV": 3.46, "zero_point_energy_kJ_per_mol": 1931.6, "entropy_at_298_K_J_per_mol_K": 955, "strongest_harmonic_infrared_bands_[cm⁻¹,km/mol]": [[1463, 212], [1565, 399], [1585, 662], [3060, 239], [3118, 304]], "atoms_Å": "Ru 0.000 0.000 0.000; C -3.102 1.811 2.118; C -2.080 0.751 2.516; C -0.936 1.392 3.281; N -1.591 0.032 1.363; C -2.125 -1.080 0.891; C -3.383 -1.727 1.381; N -1.392 -1.545 -0.105; C -1.732 -2.711 -0.882; C -1.506 -2.471 -2.366; C -0.931 -3.924 -0.421; H -3.465 2.352 2.995; H -3.960 1.364 1.612; H -2.645 2.531 1.435; H -2.575 0.046 3.198; H -0.227 0.644 3.633; H -0.397 2.083 2.634; H -1.318 1.944 4.142; H -3.221 -2.786 1.588; H -4.165 -1.654 0.622; H -3.752 -1.252 2.286; H -2.796 -2.936 -0.738; H -2.115 -1.646 -2.734; H -1.755 -3.368 -2.938; H -0.460 -2.223 -2.544; H -1.127 -4.153 0.628; H 0.137 -3.725 -0.529; H -1.178 -4.807 -1.016; C 1.697 3.075 -1.112; C 1.850 2.770 0.367; C 1.143 3.837 1.197; N 1.355 1.449 0.675; C 1.862 0.659 1.605; C 2.942 1.024 2.574; N 1.260 -0.517 1.574; C 1.532 -1.587 2.502; C 2.456 -2.627 1.877; C 0.248 -2.247 2.976; H 0.648 3.013 -1.398; H 2.251 2.362 -1.722; H 2.061 4.080 -1.332; H 2.922 2.819 0.601; H 1.283 3.665 2.265; H 1.521 4.834 0.957; H 0.070 3.819 0.990; H 2.535 1.089 3.586; H 3.730 0.270 2.583; H 3.388 1.986 2.333; H 2.040 -1.173 3.383; H 2.656 -3.444 2.574; H 1.989 -3.046 0.983; H 3.409 -2.186 1.583; H 0.473 -3.064 3.665; H -0.295 -2.652 2.123; H -0.404 -1.536 3.482; C -1.889 2.839 -2.413; C -1.972 1.317 -2.368; C -3.202 0.885 -1.590; N -0.776 0.741 -1.800; C 0.284 0.378 -2.501; C 0.487 0.602 -3.966; N 1.166 -0.209 -1.712; C 2.462 -0.668 -2.149; C 2.457 -2.176 -2.377; C 3.547 -0.294 -1.152; H -1.037 3.172 -3.009; H -2.797 3.267 -2.843; H -1.769 3.236 -1.402; H -2.094 0.956 -3.398; H -3.115 1.199 -0.551; H -3.318 -0.198 -1.602; H -4.099 1.338 -2.018; H 0.777 -0.324 -4.466; H 1.285 1.330 -4.130; H -0.414 0.983 -4.442; H 2.706 -0.185 -3.104; H 1.728 -2.460 -3.137; H 3.441 -2.528 -2.697; H 2.195 -2.689 -1.449; H 4.518 -0.660 -1.492; H 3.326 -0.741 -0.183; H 3.611 0.785 -1.017"}}, {"species": "H2O", "name": "water", "formula": "H2O", "smiles": "O", "spin": "singlet"}, {"species": "Ru(OH)(iPr-amd)2", "name": "bis(N,N'-diisopropylacetamidinato)(hydroxo)ruthenium", "formula": "C16H35N4ORu", "spin": "doublet", "⟨S²⟩_in_ωB97M-V": 0.754, "spins_tried": ["doublet", "quartet", "sextet"], "starts_relaxed": {"by the learned potential": 66, "by DFT, until clearly higher": 8}, "in_PBE0-D3(BJ)": {"bonds_to_the_centre": [{"ligand": "OH", "count": 1, "distances_Å": {"Ru–O": 1.928}, "bond_order": 0.73, "relaxed_force_constant_N_per_m": 277, "ligand's_intrinsic_charge_e": -0.5}, {"ligand": "iPr-amd", "count": 1, "binds": "by 2 of its 2 possible donor atoms", "distances_Å": {"Ru–N": [1.959, 2.109]}, "sum_of_those_bonds'_orders": 1.21, "ligand's_intrinsic_charge_e": -0.17}, {"ligand": "iPr-amd", "count": 1, "binds": "by 2 of its 2 possible donor atoms", "distances_Å": {"Ru–N": [2.066, 2.075]}, "sum_of_those_bonds'_orders": 0.96, "ligand's_intrinsic_charge_e": -0.33}], "angles_degrees": {"N–Ru–N": [63, 93, 109, 112, 171], "N–Ru–O": [91, 98, 109, 156]}, "centre's_charge_e": {"intrinsic": 1.0, "Bader": 1.36}, "centre's_intrinsic_spin_population": 0.81, "dipole_moment_D": 3.15, "highest_filled_level_eV": -4.9, "orbital_gap_eV": 3.51, "zero_point_energy_kJ_per_mol": 1321.8, "entropy_at_298_K_J_per_mol_K": 773, "strongest_harmonic_infrared_bands_[cm⁻¹,km/mol]": [[1464, 167], [1531, 434], [1593, 221], [1627, 190], [3126, 161]], "atoms_Å": "Ru 0.000 0.000 0.000; O 1.651 0.995 0.037; H 1.805 1.519 -0.752; C 2.235 -2.669 -1.229; C 0.717 -2.730 -1.346; C 0.107 -3.554 -0.226; N 0.147 -1.405 -1.357; C -0.062 -0.637 -2.428; C -0.004 -1.138 -3.833; N -0.333 0.571 -2.003; C -0.661 1.719 -2.804; C 0.479 2.730 -2.783; C -1.949 2.355 -2.306; H 2.667 -3.672 -1.219; H 2.670 -2.113 -2.061; H 2.515 -2.157 -0.307; H 0.459 -3.204 -2.301; H 0.306 -3.075 0.734; H 0.534 -4.558 -0.214; H -0.974 -3.632 -0.345; H -0.705 -1.963 -3.972; H -0.247 -0.355 -4.547; H 0.996 -1.512 -4.063; H -0.819 1.407 -3.844; H 0.644 3.087 -1.764; H 1.405 2.283 -3.149; H 0.244 3.595 -3.408; H -2.197 3.243 -2.890; H -1.835 2.651 -1.261; H -2.783 1.654 -2.370; C 1.143 0.672 3.587; C 0.991 -0.742 3.037; C 2.332 -1.288 2.575; N 0.067 -0.755 1.932; C -1.231 -0.979 1.976; C -2.011 -1.435 3.166; N -1.760 -0.757 0.773; C -3.165 -0.856 0.473; C -3.871 0.480 0.677; C -3.346 -1.352 -0.952; H 1.852 0.696 4.417; H 1.507 1.331 2.796; H 0.184 1.056 3.943; H 0.615 -1.391 3.838; H 3.058 -1.268 3.390; H 2.234 -2.317 2.225; H 2.709 -0.675 1.753; H -2.485 -2.397 2.960; H -1.377 -1.544 4.042; H -2.805 -0.724 3.400; H -3.625 -1.590 1.148; H -3.433 1.234 0.020; H -3.762 0.829 1.706; H -4.937 0.404 0.452; H -2.890 -2.334 -1.082; H -4.404 -1.419 -1.212; H -2.857 -0.664 -1.645"}}, {"species": "HiPr-amd", "name": "N,N'-diisopropylacetamidine", "formula": "C8H18N2", "smiles": "CC(=NC(C)C)NC(C)C", "spin": "singlet"}], "run_times": ["search over shapes, conformers and spins, with the learned potential OrbMol-v2, 4 runs (3 to 82 atoms): 13 to 3,660 s each on 4 vCPUs (AMD EPYC).", "PBE0-D3(BJ) relaxations and vibrations, in the DFT code (82 atoms): 386 s on one H200.", "single points in four functionals, with PBE0's charges and bond orders, in the DFT code (82 atoms): 130 s on one H200.", "PBE0-D3(BJ) relaxations and vibrations, in the DFT code (3 atoms): 7 s on 4 vCPUs (AMD EPYC).", "single points in four functionals, with PBE0's charges and bond orders, in the DFT code (3 atoms): 13 s on 4 vCPUs (AMD EPYC).", "PBE0-D3(BJ) relaxations and vibrations, in the DFT code (57 atoms): 5,841 s on 32 vCPUs (AMD EPYC).", "single points in four functionals, with PBE0's charges and bond orders, in the DFT code (57 atoms): 827 s on 32 vCPUs (AMD EPYC).", "PBE0-D3(BJ) relaxations and vibrations, in the DFT code (28 atoms): 95 s on 16 vCPUs (AMD EPYC).", "single points in four functionals, with PBE0's charges and bond orders, in the DFT code (28 atoms): 60 s on 16 vCPUs (AMD EPYC).", "PBE0 single points without and with spin–orbit coupling, in the DFT code, 2 runs (82 to 85 atoms): 694 to 1,249 s each on 32 vCPUs (AMD EPYC, Intel Xeon).", "PBE0 single points without and with spin–orbit coupling, in the DFT code (3 atoms): 3 s on 4 vCPUs (AMD EPYC).", "PBE0 single points without and with spin–orbit coupling, in the DFT code (57 atoms): 674 s on 16 vCPUs (AMD EPYC).", "PBE0 single points without and with spin–orbit coupling, in the DFT code (28 atoms): 14 s on 8 vCPUs (AMD EPYC).", "search for the saddle point, with the learned potential OrbMol-v2 (85 atoms): 9,407 s on 4 vCPUs (AMD EPYC).", "PBE0-D3(BJ) saddle search and vibrations, in the DFT code (85 atoms): 196 s on one H200.", "single points in four functionals, with PBE0's charges and bond orders, in the DFT code (85 atoms): 141 s on one H100."]}